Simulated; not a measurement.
{"formula": "Rb2CeUN4", "space_group": "P2/m", "property": "refractive index and optical absorption", "method": {"name": "r²SCAN by independent particles, moved to HSE06's gap, without excitons, local fields, phonons or spin–orbit coupling", "program": "dft", "known_error": "In our tests on 54 crystals with direct gaps over 1.2 eV, it missed the refractive index measured below the gap by 3% on average, while Abbe numbers were about a quarter too high, and absorption near the edge was often only half the measured."}, "notes": ["The onsets share the error of HSE06's gap. In our three tests on gaps that end in an empty f level, HSE06 without spin–orbit coupling lay 0 to 1.1 eV above the measured optical gap.", "Coordinates of k are in the reciprocal axes of the conventional cell.", "The remaining notes are on the crystal's structure and ground state.", "In our tests against measurement, r²SCAN bound U₂N₃ too strongly, by 0.12 to 0.15 eV per atom, though it had UN's formation energy right.", "The gap in r²SCAN is typically 20 to 30% too narrow, by our tests.", "With spin–orbit coupling a gap in r²SCAN is usually too narrow, so it needn't be nearer the real one than the gap without."], "caution": "Some of these results are doubtful; see the notes after them.", "structure": {"cell": {"a": 6.145, "b": 3.609, "c": 6.957, "beta": 106.66}, "sites": [["Rb", "1a", 0, 0, 0], ["Rb", "1e", 0.5, 0.5, 0], ["Ce", "1f", 0, 0.5, 0.5], ["U", "1g", 0.5, 0, 0.5], ["N", "2m", 0.2489, 0, 0.6522], ["N", "2n", 0.2959, 0.5, 0.345]], "relaxed_in": "r²SCAN", "starting_structure": "a calculated one from the Alexandria database"}, "values": {"refractive_index_at_long_wavelengths": 2.43, "electronic_permittivity": 5.9, "refractive_index_at_589_nm": 2.59, "refractive_index_at_589_nm_by_polarisation": {"nearly perpendicular to the ab plane": 2.23, "along b": 2.69, "at 5° from a": 2.81}, "birefringence_at_long_wavelengths": 0.474, "birefringence_at_589_nm": 0.576, "abbe_number": null, "onset_of_direct_absorption_at_1_per_μm_eV": 3.13, "onset_above_band_gap_eV": 0.59, "onset_of_direct_absorption_at_10_per_μm_eV": 3.31, "direct_absorption_at_589_nm_per_μm": 0, "efficiency_of_an_ideal_solar_cell_0.5_μm_thick_by_direct_absorption_percent": 3.1}, "ground_state": {"method": "r²SCAN", "program": "dft", "energy_above_hull_meV_per_atom": 0, "magnetic_order": "none"}, "notes_on_the_results": {"notes": ["Every transition is moved up by 1.39 eV, which makes the least direct gap 2.75 eV, as in HSE06. The band gap in HSE06 is 2.55 eV, and without phonons nothing is absorbed between the two.", "The transition across r²SCAN's least direct gap, at a point near k = (0.07, 0, 0.23), is forbidden or nearly so: its Kane energy 2|p|²/m is under 0.01 eV. No transition at that point up to 3.0 eV higher has a mean Kane energy of 1 eV.", "Direct absorption that is under 1 per μm, but can still matter in a thick piece, begins at the least direct gap of 2.75 eV.", "Some polarisation reaches 1 per μm at 3.10 eV, and at 3.20 eV all of them do, a spread of 0.10 eV. The first polarisation lies at 48° from a and the last at 22° from c, 81° apart.", "Up to 10 eV, the mean ε₂, smoothed by 0.1 eV, has peaks of 7.1 at 4.4 eV and 6.7 at 5.0 eV.", "The mean index rises by 0.1498 from 656 to 486 nm, for an Abbe number of 10.6, which doesn't count, since the crystal absorbs at or near those wavelengths.", "Sunlight (AM1.5G) offers 5.7 mA/cm² above the band gap of 2.55 eV, of which a film 500 nm thick on a mirror, with no reflection at its front, absorbs 1.5 by direct transitions. With only the radiative loss of a perfect absorber with that gap, a film's efficiency would be 3.1%. That is as uncertain as the absorption near the edge.", "The shift exceeds the gap that it corrects, so the strength of the absorption near the edge is uncertain. With an empty 5f shell, the real absorption can begin far under HSE06's gap. UO₃'s begins about 1 eV under it (Wei et al., Chem. Sci. 16, 6744, 2025), and uranyl salts absorb from 2.5 eV (Skrodzki et al., Sci. Rep. 8, 11629, 2018), though our HSE06 gives UO₂F₂ a gap of 5.0 eV. If p, d or f levels of uranium form a band edge, spin–orbit coupling mixes them, which can brighten a weak or forbidden transition, though not one that parity forbids, and can shrink the spread between polarisations. r²SCAN misplaces the f levels of Ce and uranium, so the transitions from or to them are unreliable.", "Spin–orbit coupling, which is left out, narrows the least direct gap by 0.23 eV, and may move the onsets by as much."]}, "run_times": {"this_property": ["HSE06 single point with band energies (8 atoms, 120 k-points, bands at 6 k-points): 2.4 min on 16 vCPUs (Intel Xeon).", "r²SCAN single point with independent-particle optics (8 atoms, 120 k-points, 60-point k-mesh for the optics, 86 bands, k·p interpolation between the k-points): 28 s on 4 vCPUs (Intel Xeon).", "r²SCAN single point with independent-particle optics (8 atoms, 120 k-points, 1 k-point for the optics, 36 empty bands): 15 s on 4 vCPUs (Intel Xeon).", "Together these used 41 vCPU-minutes."]}}